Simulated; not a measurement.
{"formula": "Fe2CoZnC", "space_group": "C2/m", "property": "electric field gradients and quadrupole couplings", "method": {"name": "r²SCAN", "program": "dft", "known_error": "In our tests on 74 crystals, none a known magnet or with a U, 83 quadrupole couplings lay typically 10% from the measured ones, but small ones can be far off, and in four salts with nearly degenerate d orbitals Fe's Mössbauer splittings were mostly 1.6 to 3 times too large."}, "notes": ["The gradients are for atoms at rest. Vzz is the tensor's principal value of largest size. A coupling is the size of eQVzz/h, for the isotope's tabulated quadrupole moment Q (Stone, IAEA, INDC(NDS)-0833, 2021).", "The gradients are those of the magnetic state, whose order, uneven filling of the orbitals or slight distortion can give a site a gradient or an asymmetry that the structure's symmetry forbids. Where it makes a site's atoms differ, the largest is given. An NQR line leaves out the hyperfine field of that order, which would split it.", "The remaining notes are on the crystal's structure and ground state.", "r²SCAN puts the magnetic metals Cr, Fe and Co too low in energy beside many of their compounds, so one that has been made can seem unstable, most of all where that element is among its competing phases.", "r²SCAN can give a metal moments that are too large, or that the real one lacks, and can choose the wrong order."], "caution": "Some of these results are doubtful; see the notes after them.", "values": {"sites": {"Fe": {"Vzz_1e21_V_per_m2": -11.0, "asymmetry": 0.2}, "Co": {"Vzz_1e21_V_per_m2": -7.19, "asymmetry": 0.44, "Vzz_axis": "towards a neighbouring C", "isotope": "59Co", "quadrupole_coupling_size_MHz": 73.0, "highest_NQR_line_MHz": 15.3}, "Zn": {"Vzz_1e21_V_per_m2": 0.73, "asymmetry": 0.01, "isotope": "67Zn", "quadrupole_coupling_size_MHz": 2.16, "highest_NQR_line_MHz": 0.647}, "C": {"Vzz_1e21_V_per_m2": -0.14, "asymmetry": 0.36}}}, "structure": {"cell": {"a": 5.537, "b": 5.27, "c": 3.776, "beta": 91.98}, "sites": [["Fe", "4e", 0.25, 0.25, 0], ["Co", "2c", 0, 0, 0.5], ["Zn", "2d", 0, 0.5, 0.5], ["C", "2a", 0, 0, 0]], "relaxed_in": "r²SCAN", "starting_structure": "a calculated one from the Alexandria database"}, "ground_state": {"method": "r²SCAN", "program": "dft", "energy_above_hull_meV_per_atom": 219, "magnetic_order": "antiferromagnetic"}, "notes_on_the_results": {"notes": ["By Löwdin's projections, Co's d orbitals hold 7.81 electrons, and dxy + dx²−y² − (dxz + dyz)/2 − dz² is +0.20, with z along the axis of Vzz. These counts move charge from anions to cations, so they compare only between sites with like neighbours, and to about 0.03 electron. A positive imbalance makes Vzz more positive, but uneven p orbitals, which aren't counted, often outweigh it.", "At Fe, Zn and C, a coarser mesh of k-points may change the gradient by up to a quarter, or by 0.04 × 10²¹ V/m² where it is small.", "The remaining notes are on the crystal's structure and ground state.", "The crystal's relaxation began in space group P4/mmm with 5 atoms in the primitive cell, and didn't keep that symmetry.", "Against the structure on which the magnetic orders were first compared, the lowest one's relaxation strains the crystal by up to 3.7%."]}, "run_times": {"this_property": ["r²SCAN single point with electric field gradients, 2 runs (10 atoms, spin-polarised): 67 s (12×12×12 k-mesh) and 3.1 min (3,840 k-points) on 16 vCPUs (AMD EPYC).", "r²SCAN single point (10 atoms, 9×9×9 k-mesh, spin-polarised): 33 s on 16 vCPUs (AMD EPYC).", "Together these used 76 vCPU-minutes."]}}